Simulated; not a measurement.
{"formula": "Gd2GeWO8", "space_group": "I-4", "property": "band gap", "method": {"name": "HSE06, without phonons or spin–orbit coupling, but for the values that name the coupling", "program": "dft", "known_error": "In our tests on 35 oxides of early transition metals to which it gave over 4 eV, HSE06's gap was always wider than the measured one, mostly an edge of absorption, by 1.0 eV on average."}, "notes": ["The least direct gap is taken within one spin.", "HSE06's band edges were sought on its k-mesh, at points where the ground state's bands lie at or near their edges, and where its own levels pointed to a narrower gap. So a place that symmetry doesn't fix is usually taken from those bands, and is only rough.", "That is with the moments along c, and is only an estimate, since a magnet's band edges may be other states in the two methods.", "Coordinates of k are in the reciprocal axes of the conventional cell.", "The remaining notes are on the crystal's structure and ground state.", "r²SCAN can choose the wrong magnetic order, or give one to a crystal that really has none."], "values": {"band_gap_eV": 4.59, "gap_type": "between opposite spins", "valence_top_at": "near k = (0.08, 0.56, 0.07)", "conduction_bottom_at": "zone-boundary point k = (0.5, 0.5, 0)", "least_direct_gap_eV": 4.81, "least_direct_gap_at": "near k = (0.37, 0.53, 0)", "band_gap_with_spin_orbit_eV": 4.57}, "structure": {"cell": {"a": 5.15, "c": 11.174}, "sites": [["Gd", "2a", 0, 0, 0], ["Gd", "2c", 0, 0.5, 0.25], ["Ge", "2b", 0, 0, 0.5], ["W", "2d", 0, 0.5, 0.75], ["O", "8g", 0.1538, 0.2436, 0.8321], ["O", "8g", 0.1658, 0.762, 0.4133]], "relaxed_in": "r²SCAN", "starting_structure": "a calculated one, made by putting other elements into a structure from the Materials Project or the Crystallography Open Database and relaxing it with the learned potential PET-OMat"}, "ground_state": {"method": "r²SCAN", "program": "dft", "energy_above_hull_meV_per_atom": 0, "band_gap_eV": 3.47, "band_gap_with_spin_orbit_eV": 3.45, "magnetic_order": "ferrimagnetic"}, "notes_on_the_results": {"notes": ["The valence top is in the spin of the positive moments, and the conduction bottom in the other.", "The gap with spin–orbit coupling is HSE06's, less the 0.02 eV that the coupling takes from the gap in r²SCAN on this structure.", "The remaining notes are on the crystal's structure and ground state.", "Its opposed Gd moments are equal, as in an antiferromagnet, and it counts as ferrimagnetic only because no symmetry relates their sites."]}, "run_times": {"this_property": ["HSE06 single point with band energies (12 atoms, 32 k-points, bands at 5 k-points, spin-polarised): 25 s on 16 vCPUs (Intel Xeon)."]}}